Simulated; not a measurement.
{"formula": "(NH4)2HAsO4", "space_group": "P2_1/c", "property": "refractive index and optical absorption", "method": {"name": "r²SCAN+rVV10 by independent particles, moved to HSE06's gap, without excitons, local fields, phonons or spin–orbit coupling", "program": "dft", "known_error": "In our tests on three crystals of molecules or rare-gas atoms the refractive index was 6 to 9% too high, partly because their relaxed cells are denser than the measured ones."}, "notes": ["The onsets rest on HSE06's gap, which is too narrow in such crystals, and leave out excitons, which lower a real edge and so take back much of that error, or reverse it. In our two tests, that gap lay 0.3 and 0.4 eV above the measured edge of absorption.", "The remaining notes are on the crystal's structure and ground state.", "In a crystal of molecules, the gap in r²SCAN+rVV10 was typically 35 to 45% narrower than by G₀W₀ in our tests."], "structure": {"cell": {"a": 10.895, "b": 6.826, "c": 7.955, "beta": 109.17}, "sites": [["N", "4e", 0.0499, 0.1148, 0.2074], ["N", "4e", 0.3772, 0.1159, 0.1547], ["H", "4e", 0.0014, 0.1201, 0.2995], ["H", "4e", 0.0166, 0.6632, 0.4119], ["H", "4e", 0.0841, -0.0237, 0.1949], ["H", "4e", 0.1259, 0.2162, 0.2445], ["H", "4e", 0.3277, 0.6197, 0.9425], ["H", "4e", 0.3238, 0.1094, 0.0194], ["H", "4e", 0.333, 0.2142, 0.2154], ["H", "4e", 0.3809, -0.0216, 0.2114], ["H", "4e", 0.4707, 0.1646, 0.1684], ["As", "4e", 0.2523, 0.6036, 0.1845], ["O", "4e", 0.1136, 0.7313, 0.108], ["O", "4e", 0.2375, 0.1008, 0.7929], ["O", "4e", 0.2976, 0.5141, 0.0088], ["O", "4e", 0.3742, 0.7544, 0.8121]], "relaxed_in": "r²SCAN+rVV10", "starting_structure": "a measured one from the Crystallography Open Database"}, "values": {"refractive_index_at_long_wavelengths": 1.56, "electronic_permittivity": 2.44, "refractive_index_at_589_nm": 1.57, "refractive_index_at_589_nm_by_polarisation": {"nearly perpendicular to the ab plane": 1.56, "at 5° from a": 1.58, "along b": 1.59}, "birefringence_at_long_wavelengths": 0.026, "birefringence_at_589_nm": 0.027, "abbe_number": 62, "onset_of_direct_absorption_at_1_per_μm_eV": 6.7, "onset_above_band_gap_eV": 0.6, "onset_of_direct_absorption_at_10_per_μm_eV": 7.18, "direct_absorption_at_589_nm_per_μm": 0, "efficiency_of_an_ideal_solar_cell_0.5_μm_thick_by_direct_absorption_percent": 0.0}, "ground_state": {"method": "r²SCAN+rVV10", "program": "dft", "energy_above_hull_meV_per_atom": 8, "magnetic_order": "none"}, "notes_on_the_results": {"notes": ["Every transition is moved up by 1.33 eV, which makes the least direct gap 6.10 eV, as in HSE06. That is also its band gap.", "The transition across r²SCAN+rVV10's least direct gap, at Γ, is forbidden or nearly so: its Kane energy 2|p|²/m is under 0.01 eV. The first transition at that point whose mean Kane energy is 1 eV or more lies 0.73 eV higher.", "Direct absorption that is under 1 per μm, but can still matter in a thick piece, begins at the least direct gap of 6.10 eV.", "Some polarisation reaches 1 per μm at 6.60 eV, and at 6.82 eV all of them do, a spread of 0.22 eV. The first polarisation lies at 5° from a and the last along b, 90° apart.", "Up to 13 eV, the mean ε₂, smoothed by 0.1 eV, has peaks of 1.7 at 8.4 eV, 2.0 at 10.7 eV and 2.1 at 11.6 eV."]}, "run_times": {"this_property": ["HSE06 single point with band energies (64 atoms, 12 k-points, bands at 6 k-points): 73 s on 16 vCPUs (Intel Xeon).", "r²SCAN+rVV10 single point with independent-particle optics (64 atoms, 36 k-points, 18-point k-mesh for the optics, 260 bands, k·p interpolation between the k-points): 39 s on 16 vCPUs (Intel Xeon).", "r²SCAN+rVV10 single point with independent-particle optics (64 atoms, 36 k-points, 1 k-point for the optics, 99 empty bands): 43 s on 16 vCPUs (Intel Xeon).", "Together these used 41 vCPU-minutes."]}}